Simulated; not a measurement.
{"formula": "C6H16MgO8", "space_group": "P2_1/c", "property": "spin–orbit splittings at the band edges", "method": {"name": "r²SCAN with spin–orbit coupling", "program": "dft", "known_error": "In our tests on 11 semiconductors with no atom heavier than tellurium, r²SCAN's split-off energies were typically 5% under the measured ones (in Carrier and Wei, arXiv:cond-mat/0403409), while its gaps are usually too narrow, and its spin splittings have had only one test against measurement (Sakano et al., arXiv:1205.3005)."}, "notes": ["The bands, and so the gap, were made self-consistent with spin–orbit coupling, with no atom moved.", "The crystal has an inversion, which with time reversal keeps every level twofold, so no band's spins are split.", "Coordinates of k are in the reciprocal axes of the conventional cell.", "The remaining notes are on the crystal's structure and ground state.", "The gap in r²SCAN+rVV10 is typically 20 to 30% too narrow, by our tests."], "structure": {"cell": {"a": 4.682, "b": 9.566, "c": 11.75, "beta": 99.72}, "sites": [["Mg", "2a", 0, 0, 0], ["H", "4e", 0.1261, 0.1967, 0.8785], ["H", "4e", 0.1859, 0.6922, 0.3532], ["H", "4e", 0.2213, 0.0558, 0.4281], ["H", "4e", 0.2735, 0.6168, 0.9769], ["H", "4e", 0.3336, 0.1517, 0.6363], ["H", "4e", 0.4135, 0.1794, 0.9752], ["H", "4e", 0.345, 0.5254, 0.1771], ["H", "4e", 0.4052, 0.5649, 0.3743], ["C", "4e", 0.2971, 0.5957, 0.7402], ["C", "4e", 0.3863, 0.5253, 0.9502], ["C", "4e", 0.4779, 0.0615, 0.6557], ["O", "4e", 0.11, 0.6883, 0.7484], ["O", "4e", 0.203, 0.1802, 0.9613], ["O", "4e", 0.2585, 0.617, 0.4088], ["O", "4e", 0.3035, 0.5279, 0.6475]], "relaxed_in": "r²SCAN+rVV10", "starting_structure": "a measured one from the Crystallography Open Database"}, "values": {"r²SCAN_gap_without_the_coupling_eV": 5.98, "r²SCAN_gap_with_the_coupling_eV": 5.98, "valence_top_at": "near k = (0.17, 0, 0)", "conduction_bottom_at": "zone-boundary point k = (0.5, 0, 0)", "valence_spin_splitting_meV": 0, "valence_spin_splitting_coefficient_α_eV_Å": 0, "conduction_spin_splitting_meV": 0, "conduction_spin_splitting_coefficient_α_eV_Å": 0}, "ground_state": {"method": "r²SCAN+rVV10", "program": "dft", "energy_above_hull_meV_per_atom": 50, "magnetic_order": "none"}, "notes_on_the_results": {"notes": ["Without the coupling, neither edge is a threefold level that lies clear of the other bands, so no split-off energy is given.", "The remaining notes are on the crystal's structure and ground state.", "Its volume ends 6% smaller than in the measured structure from which it began. The calculation leaves out thermal and zero-point expansion."]}, "run_times": {"this_property": ["r²SCAN single point, 2 runs (62 atoms): 6 s (20 k-points) and 19 s (84 k-points) on 16 vCPUs (AMD EPYC).", "r²SCAN single point with band energies, 2 runs (62 atoms, 20 k-points): 12 s (bands at 30 k-points) and 21 s (bands at 76 k-points) on 16 vCPUs (AMD EPYC).", "r²SCAN+SOC single point with band energies (62 atoms, 20 k-points, with a search for the band edges over many further k-points): 35 s on 16 vCPUs (AMD EPYC).", "Together these used 25 vCPU-minutes."]}}